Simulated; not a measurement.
{"formula": "BaSCl", "space_group": "Immm", "property": "refractive index and optical absorption", "method": {"name": "r²SCAN+rVV10 by independent particles, moved to HSE06's gap, without excitons, local fields, phonons or spin–orbit coupling", "program": "dft", "known_error": "In our tests on 54 crystals with direct gaps over 1.2 eV, it missed the refractive index measured below the gap by 3% on average, while Abbe numbers were about a quarter too high, and absorption near the edge was often only half the measured."}, "notes": ["The onsets share the error of HSE06's gap. In our tests on 150 semiconductors to which it gave 1 to 4 eV, HSE06 missed the measured gap by 0.3 eV on average, and was up to about 1 eV too narrow in ionic ones.", "Coordinates of k are in the reciprocal axes of the conventional cell.", "The remaining notes are on the crystal's structure and ground state.", "The gap in r²SCAN+rVV10 is typically 20 to 30% too narrow, by our tests."], "structure": {"cell": {"a": 4.479, "b": 5.74, "c": 14.902}, "sites": [["Ba", "4i", 0, 0, 0.3636], ["S", "4g", 0, 0.3146, 0], ["Cl", "4j", 0.5, 0, 0.2178]], "relaxed_in": "r²SCAN+rVV10", "starting_structure": "a calculated one from the Alexandria database"}, "values": {"refractive_index_at_long_wavelengths": 1.87, "electronic_permittivity": 3.49, "refractive_index_at_589_nm": 1.91, "refractive_index_at_589_nm_by_polarisation": {"along a": 1.9, "along b": 1.95, "along c": 1.88}, "birefringence_at_long_wavelengths": 0.065, "birefringence_at_589_nm": 0.068, "abbe_number": 29, "onset_of_direct_absorption_at_1_per_μm_eV": 5.18, "onset_above_band_gap_eV": 1.75, "onset_of_direct_absorption_at_10_per_μm_eV": 5.39, "direct_absorption_at_589_nm_per_μm": 0, "efficiency_of_an_ideal_solar_cell_0.5_μm_thick_by_direct_absorption_percent": 0.1}, "ground_state": {"method": "r²SCAN+rVV10", "program": "dft", "energy_above_hull_meV_per_atom": 36, "magnetic_order": "none"}, "notes_on_the_results": {"notes": ["Every transition is moved up by 0.70 eV, which makes the least direct gap 3.43 eV, as in HSE06. That is also its band gap.", "The transition across r²SCAN+rVV10's least direct gap, at the zone-boundary point k = (0, 0, 1), is forbidden or nearly so: its Kane energy 2|p|²/m is under 0.01 eV. The first transition at that point whose mean Kane energy is 1 eV or more lies 2.25 eV higher.", "Direct absorption that is under 1 per μm, but can still matter in a thick piece, begins at the least direct gap of 3.43 eV.", "Some polarisation reaches 1 per μm at 5.08 eV, and at 5.33 eV all of them do, a spread of 0.25 eV. By axis, it is first reached at 5.23 eV along a, 5.33 eV along b and 5.08 eV along c.", "Up to 10 eV, the mean ε₂, smoothed by 0.1 eV, has peaks of 5.8 at 6.5 eV and 7.4 at 9.3 eV."]}, "run_times": {"this_property": ["HSE06 single point with band energies, 2 runs (6 atoms, 48 k-points): 7 s (bands at 1 k-point) and 14 s (bands at 2 k-points) on 16 vCPUs (AMD EPYC).", "r²SCAN+rVV10 single point with independent-particle optics (6 atoms, 96 k-points, 48-point k-mesh for the optics, 67 bands, k·p interpolation between the k-points): 49 s on 4 vCPUs (Intel Xeon).", "r²SCAN+rVV10 single point with independent-particle optics (6 atoms, 96 k-points, 1 k-point for the optics, 25 empty bands): 18 s on 4 vCPUs (Intel Xeon).", "Together these used 10 vCPU-minutes."]}}